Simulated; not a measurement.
{"formula": "Ba3ZnPtO6", "space_group": "R-3c", "property": "point defect", "of": {"defect": "interstitial O"}, "method": {"name": "HSE06 supercell at one k-point, with the atoms held where r²SCAN left them after a search in PBEsol, and corrected for its size", "program": "VASP 6.6.1, with our DFT code for the band gap and the permittivities, and pydefect 0.10.1 for the correction"}, "notes": ["Charges from +2 to −2 were calculated, in a supercell of 66 atoms whose images lie 10.1 Å apart. There, at one mean-value k-point, away from Γ, VASP relaxed 15 defect structures with PBEsol, and then, with r²SCAN, the best at each charge that the defect held. A relaxation stops, often at its first step in the second functional, once it is predicted to gain under 4 meV more in the first or 8 meV in the second, and that gain is counted. One that runs out of steps may have up to 50 meV left. The size correction (after Kumagai and Oba) uses a static permittivity of 15.1 to 15.2 by axis.", "Each charge's spin was chosen at a k-point that splits degenerate levels, and in PBEsol unless another came close there, so a higher one may be the true one. Only its likeliest places were calculated, so a lower one may have been missed. Only the nearest neighbours are listed, so longer bonds may be left out.", "The remaining notes are on the crystal's structure and ground state.", "In our tests on compounds of Rh, Ir, Pd, Pt or Au with oxygen or a halogen, the gap in r²SCAN was typically 30 to 50% narrower than HSE06's, which may itself be too wide.", "With spin–orbit coupling a gap in r²SCAN is usually too narrow, so it needn't be nearer the real one than the gap without."], "caution": "Some of these results are doubtful; see the notes after them.", "values": {"host_band_gap_eV": 4.31, "stable_charges": [1, 0, -2], "transition_levels": [{"charges": "+1/0", "above_valence_band_eV": 0.39, "below_conduction_band_eV": 3.92}, {"charges": "0/-2", "above_valence_band_eV": 2.06, "below_conduction_band_eV": 2.25}]}, "structure": {"cell": {"a": 10.118, "c": 11.49}, "sites": [["Ba", "18e", 0.3621, 0, 0.25], ["Zn", "6a", 0, 0, 0.25], ["Pt", "6b", 0, 0, 0], ["O", "36f", 0.0161, 0.1619, 0.3856]], "relaxed_in": "r²SCAN", "starting_structure": "a guess, made by putting other elements into another crystal's structure, and relaxing or resizing it with learned potentials"}, "ground_state": {"method": "r²SCAN", "program": "our DFT code", "energy_above_hull_meV_per_atom": 0, "magnetic_order": "none"}, "notes_on_the_results": {"notes": ["VASP then ran HSE06 on four of the defect's structures and on the perfect cell, with the atoms held. Those are the states that were stable in r²SCAN or might become so, and the hybrid hasn't tested any other charge. The valence-band top is the perfect cell's highest level, moved by r²SCAN's step from its k-point to the true top, and the gap of 4.3 eV is HSE06's by our DFT code. These values leave out spin–orbit coupling, which narrows the ground state's gap by 0.10 eV.", "As the Fermi level rises through the gap, the defect's charge goes from +1 to 0, then −2. (+1/0) lies 0.39 eV above the valence-band top and 3.92 eV below the conduction-band bottom. (0/−2) lies 2.06 eV above the valence-band top and 2.25 eV below the conduction-band bottom. It takes more than one electron at once (negative U), and there the charge −1 lies 0.24 eV higher.", "Counting from the valence-band top, the study from r²SCAN's energies, in the same gap, has (0/−2) at 2.02 eV.", "At a charge of −2, it has 1 Zn at 1.91 Å and 2 Ba at 2.32 Å. At a charge of 0, it has 1 O at 1.48 Å. At a charge of +1, with one unpaired electron and 73% of the atoms' spin on one O and one Pt, it has 1 O at 1.48 Å.", "At a charge of +1, HSE06 leaves a force of 1.3 eV/Å, net of any in the perfect cell, on an atom, so that state might gain up to some tenths of an eV by relaxing.", "In the study in r²SCAN, the last hole at a charge of +1 is bound hardly more deeply, if at all, than one that traps itself in the perfect crystal, which gains 0.35 eV with its self-interaction avoided. So it may belong or pass to the host, and that charge may not be stable. In such a compound of Pt, HSE06's gap may be too wide as well as too narrow, and the levels' depths err with it."], "on_the_method": {"known_error": "This sort of defect wasn't checked systematically, but donors' levels deeper than 0.1 eV were 0.3 eV from measured ones on average, and anion vacancies' 0.5 eV."}}, "run_times": {"this_property": ["Our DFT code, r²SCAN single point (22 atoms, 32 k-points): 15 s on 4 vCPUs (Intel Xeon).", "Our DFT code, HSE06 single point with band energies (22 atoms, 3×3×3 k-mesh, bands at 1 k-point): 57 s on 16 vCPUs (Intel Xeon).", "Our DFT code, r²SCAN single point with band energies (22 atoms, 54 k-points, bands at 4 k-points): 23 s on 4 vCPUs (Intel Xeon).", "Our DFT code, r²SCAN DFPT Γ-point phonons, permittivity and Born charges with their ground state (22 atoms, 32 k-points, further k-points of its own for the field's response): 36 s on 16 vCPUs (AMD EPYC).", "pydefect, finite-size charge corrections, 16 runs: 2 to 4 s each on 4 vCPUs, summing to 44 s.", "Its runs, timed or not, include those on the perfect crystal, and the semilocal search for the defect's structures."]}}